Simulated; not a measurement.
{"formula": "Ru2I3Br3", "space_group": "Pm", "property": "plasma frequency and Fermi velocity", "method": {"name": "r²SCAN+rVV10", "program": "The DFT code and BoltzTraP2 26.3.1", "known_error": "In our tests on 28 metals, its plasma frequencies missed the measured ones by 13% in the median and were mostly too high, most of all in the magnets Fe and FeSn, at 1.7 and 2.6 times the measured."}, "notes": ["BoltzTraP2 interpolated the bands from 654 irreducible k-points. The sums over the Fermi surface are at 300 K, without spin–orbit coupling. The plasma frequency is Drude's, unscreened. All electrons are taken to have one mean free path λ, which isn't calculated. Correlations that make electrons heavier are left out."], "caution": "Some of these results are doubtful; see the notes after them.", "values": {"plasma_frequency_eV": 0.38, "rms_fermi_velocity_1e5_m_per_s": 1.13, "resistivity_times_mean_free_path_1e-16_ohm_m2": 467, "lowest_plasma_frequency_eV": 0.34, "highest_plasma_frequency_eV": 0.4, "resistivity_times_mean_free_path_along_best_axis_1e-16_ohm_m2": 385, "resistivity_times_mean_free_path_along_worst_axis_1e-16_ohm_m2": 547}, "structure": {"cell": {"a": 6.656, "b": 6.01, "c": 6.795, "beta": 118.68}, "sites": [["Ru", "2c", 0, 0.2755, 0], ["I", "1a", 0.0133, 0, 0.6938], ["I", "1a", 0.3177, 0, 0.3097], ["I", "1b", 0.6612, 0.5, 0.675], ["Br", "1a", 0.7128, 0, 0.0067], ["Br", "1b", 0.3099, 0.5, 0.9981], ["Br", "1b", 0.9828, 0.5, 0.3014]], "relaxed_in": "r²SCAN+rVV10", "starting_structure": "a calculated one from the Open Quantum Materials Database"}, "ground_state": {"method": "r²SCAN+rVV10", "program": "dft", "energy_above_hull_meV_per_atom": 6, "magnetic_order": "none"}, "notes_on_the_results": {"notes": ["The plasma frequency is 0.40 eV at 11° from a, 0.39 along b and 0.34 at 11° from the normal to the ab plane, with a root mean square of 0.38. On their own k-mesh, these sums have 0.13 states per eV and atom at the Fermi level.", "The resistivity times λ is 385 × 10⁻¹⁶ Ω m² at 7° from a, 499 along b and 547 at 7° from the normal to the ab plane, with a harmonic mean of 467.", "In this method it has few carriers, whose number rests on a slight overlap of the bands, so these figures are only rough.", "The remaining notes are on the crystal's structure and ground state.", "The ground state's bands, in r²SCAN+rVV10, touch or overlap only slightly, and that functional can close a real gap.", "Spin–orbit coupling takes the ground state's density of states at the Fermi level from 0.18 to 0.00 per eV per atom."]}, "run_times": {"this_property": ["r²SCAN+rVV10 single point with band energies, 5 runs (8 atoms, 192 k-points): from 9 s (bands at 245 k-points) to 41 s (bands at 320 k-points) on 16 vCPUs, summing to 1.9 min.", "BoltzTraP2, band interpolation and Boltzmann transport, 3 runs (8 atoms, 4 bands): from 2 s (96 irreducible k-points) to 3 s (654 irreducible k-points) on 4 vCPUs (AMD EPYC), summing to 7 s.", "Together these used 30 vCPU-minutes."]}}